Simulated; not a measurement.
{"formula": "LiCu3Ru2O6", "space_group": "C2/m", "property": "relaxed structure and formation energy", "method": {"name": "r²SCAN", "program": "dft", "known_error": "On oxides and halides in our tests, it missed measured formation enthalpies by 0.07 eV per atom and volumes by 1% on average. Its competing phases and elements may have used any of our builds. Put on one zero, their energies agreed within 0.13 meV per atom in nine of ten, but about one magnetic run in fifty ended in another state."}, "notes": ["The hull is built from a list of measured and predicted phases of these elements, in the same method. Most of those were relaxed by a learned potential and then loosely by DFT, which in a few left the potential's cell as it was.", "In our tests the cohesive energies of 22 transition metals missed by 0.4 eV per atom on average, and a compound carries its elements' errors in proportion.", "A label such as Cu1 counts that element's sites, in the structure's order.", "The formation energy is relative to bcc Li, fcc Cu, hcp Ru and O₂ molecules.", "Our list of phases has no other structure of this formula, so none was compared.", "r²SCAN binds monovalent Cu in oxides too weakly against divalent Cu and the metal, by about 0.1 eV for each Cu atom in our test against measurement. So it makes Cu₂O unstable against CuO and Cu, though the real one is stable.", "Its gap is called direct or indirect in the zone of the magnetic cell, which is twice as large as the crystal's primitive cell and folds its bands.", "The calculation leaves out spin–orbit coupling, which is strong on Ru, and can change or remove the moments, and with them the order and any gap.", "r²SCAN can choose the wrong magnetic order, or give one to a crystal that really has none."], "caution": "Some of these results are doubtful; see the notes after them.", "values": {"formation_energy_eV_per_atom": -1.056, "energy_above_hull_meV_per_atom": 15, "cohesive_energy_eV_per_atom": 4.63, "band_gap_eV": 0.42, "gap_is_direct": false, "least_direct_gap_eV": 0.44, "density_g_per_cm3": 6.2, "volume_Å3_per_atom": 11.06, "magnetic_order": "antiferromagnetic", "kind_of_order_is_decided_in_this_method": true, "net_moment_μB_per_formula_unit": 0.0, "dimensions_of_bonding": 3, "is_polar": false, "nearest_neighbours_Å": {"Cu–O": 1.82, "Ru–O": 2.0, "Li–O": 2.08}, "neighbours": {"Li": "6 O at 2.08 Å [LiO₆ octahedron, angles 85 to 95°]", "Cu1": "2 O at 1.82 Å (180° apart) and 2 Cu at 2.89 Å", "Cu2": "2 O at 1.82 Å (179° apart) and 3 Cu (1 at 2.89 and 2 at 2.90 Å)", "Ru": "6 O at 2.00 Å [RuO₆ octahedron, angles 85 to 93°]", "O1": "1 Cu at 1.82 Å, 2 Ru at 2.00 Å and 1 Li at 2.08 Å", "O2": "1 Cu at 1.82 Å, 2 Ru at 2.00 Å and 1 Li at 2.08 Å"}, "shortest_distances_of_other_pairs_Å": {"Ru–Ru": 2.95, "Li–Ru": 2.96, "Cu–Ru": 3.35, "Li–Cu": 3.37}, "lowest_mixture_of_other_formulas": [{"formula": "RuO2", "space_group": "P4_2/mnm", "share_of_atoms": 0.417, "formation_energy_eV_per_atom": -1.193, "structure_is_from": "the Materials Project"}, {"formula": "CuO", "space_group": "C2/c", "share_of_atoms": 0.222, "formation_energy_eV_per_atom": -0.771, "structure_is_from": "the Materials Project"}, {"formula": "Li3RuO4", "space_group": "P2/c", "share_of_atoms": 0.222, "formation_energy_eV_per_atom": -1.808, "structure_is_from": "the Materials Project"}, {"formula": "Cu", "share_of_atoms": 0.139}], "energy_above_that_mixture_meV_per_atom": 15}, "structure": {"cell": {"a": 5.132, "b": 8.878, "c": 6.078, "beta": 106.62}, "sites": [["Li", "2a", 0, 0, 0], ["Cu", "2d", 0, 0.5, 0.5], ["Cu", "4h", 0, 0.1745, 0.5], ["Ru", "4g", 0, 0.3336, 0], ["O", "4i", 0.4084, 0, 0.1874], ["O", "8j", 0.1094, 0.1725, 0.813]], "relaxed_in": "r²SCAN", "before_relaxation": {"source": "a calculated one, made by putting other elements into a structure from the Materials Project or the Crystallography Open Database and relaxing it with the learned potential PET-OMat", "space_group": "C2/m", "cell": {"a": 5.151, "b": 8.922, "c": 6.127, "beta": 106.37}, "sites": [["Li", "2a", 0, 0, 0], ["Cu", "2d", 0, 0.5, 0.5], ["Cu", "4h", 0, 0.1731, 0.5], ["Ru", "4g", 0, 0.3335, 0], ["O", "4i", 0.4078, 0, 0.1873], ["O", "8j", 0.1101, 0.173, 0.8128]]}}, "notes_on_the_results": {"notes": ["DFT reaches this structure both by itself and after a learned potential has taken the relaxation's first steps. No distortion of lower symmetry was looked for, except any that an order of spins or orbitals brings, so the crystal may be unstable against one.", "Through its 6 O, Li shares edges with 6 Ru. Through its 6 O, Ru shares edges with 3 Li and 3 Ru. That count leaves out Cu.", "Without a U, the gap in r²SCAN of a compound with moments on an open d shell can be several times too narrow."]}, "run_times": {"relaxation_and_ground_state": ["r²SCAN single point, 53 runs: from 5 s (12 atoms, 192 k-points, light settings) to 6.8 min (24 atoms, 360 k-points, spin-polarised) on 4 vCPUs, summing to 49 min.", "r²SCAN single point, 4 runs (spin-polarised): from 13 s (12 atoms, 336 k-points) to 79 s (24 atoms, 360 k-points) on 16 vCPUs, summing to 3.2 min.", "r²SCAN single point, 3 runs (spin-polarised): from 3 s (12 atoms, 800 k-points) to 7 s (48 atoms, 180 k-points) on one H100 GPU, summing to 15 s.", "r²SCAN relaxation, 4 runs (spin-polarised): from 15 s (12 atoms, 294 k-points, 7 steps) to 4.4 min (48 atoms, 72 k-points, 13 steps) on 16 vCPUs (Intel Xeon), summing to 6.2 min.", "r²SCAN relaxation, 2 runs (12 atoms, spin-polarised): 20 s (80 k-points, 6 steps) and 32 s (108 k-points, 2 steps) on 4 vCPUs (Intel Xeon).", "r²SCAN relaxation, 6 runs (spin-polarised): from 3 s (24 atoms, 90 k-points, 2 steps) to 6 s (48 atoms, 40 k-points, 7 steps) on one H100 GPU, summing to 30 s.", "r²SCAN single point (24 atoms, 108 k-points, spin-polarised, light settings): 47 s on 4 vCPUs (AMD EPYC 9R45).", "r²SCAN relaxation (24 atoms, 144 k-points, spin-polarised, 14 steps): 72 s on one H100 GPU.", "r²SCAN single point with band energies, 2 runs (24 atoms, 400 k-points, spin-polarised): 96 s (bands at 71 k-points) and 1.8 min (bands at 145 k-points) on 16 vCPUs (Intel Xeon).", "r²SCAN single point with band energies (24 atoms, 400 k-points, bands at 15 k-points, spin-polarised): 4 s on one H100 GPU.", "Together these used 6.8 vCPU-hours and 2.0 min of an H100."]}}